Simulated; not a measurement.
{"formula": "RuGe", "space_group": "P2_13", "property": "Seebeck coefficient against doping and temperature", "of": {"carriers": "electrons"}, "method": {"name": "Boltzmann equation at a constant relaxation time, on r²SCAN's bands with spin–orbit coupling", "program": "The DFT code and BoltzTraP2 26.3.1", "known_error": "In our tests on six undoped semimetals at 300 K, it had the wrong sign in four, and missed the measured coefficients by 9 to 177 μV/K. In our tests on 18 doped crystals with gaps under 1 eV in r²SCAN, it missed 76 measured coefficients by 24 μV/K in the median, and nine in ten by under 100."}, "notes": ["BoltzTraP2 interpolated the bands from 160 k-points that symmetry leaves distinct, and misses further points near the edges by about 1 meV.", "In an intermetallic compound of a transition metal, HSE06 can make the gap far too wide.", "Each mass is that of one parabolic band with as many electrons and the same conductivity or Seebeck coefficient. Those are of the electrons alone, and count the undoped crystal's own among them.", "While one sign of carrier conducts, the coefficient depends on how the relaxation time changes with energy, and not on its length. The second set of values has scattering in proportion to the density of states, which in doped crystals missed measurements by more, nearly always falling short, and sometimes had the wrong sign.", "Doping only moves the Fermi level in the static crystal's bands, which is crude at 10²¹ per cm³. Phonon drag and polarons are left out, and whether the crystal can be so doped or so heated isn't calculated.", "The remaining notes are on the crystal's structure and ground state.", "In an intermetallic compound, boride, carbide or silicide of a transition metal, the gap in r²SCAN can be too wide as well as too narrow."], "caution": "Some of these results are doubtful; see the notes after them.", "structure": {"cell": {"a": 4.854}, "sites": [["Ru", "4a", 0.3727, 0.3727, 0.3727], ["Ge", "4a", 0.6639, 0.6639, 0.6639]], "relaxed_in": "r²SCAN", "starting_structure": "a calculated one from the Materials Project"}, "values": {"net_doping_per_cm3": [1e+18, 1e+19, 1e+20, 1e+21], "seebeck_coefficient_microvolt_per_K": {"300 K": [-63, -88, -245, -183], "600 K": [-33, -36, -60, -172], "900 K": [-12, -13, -22, -93]}, "seebeck_coefficient_with_scattering_by_density_of_states_microvolt_per_K": {"300 K": [106, 93, -76, -164], "600 K": [63, 61, 43, -110], "900 K": [59, 58, 51, -20]}, "conductivity_over_relaxation_time_1e18_per_ohm_m_s": {"300 K": [1.4, 1.4, 2.0, 13], "600 K": [8.8, 8.9, 9.0, 15], "900 K": [19, 19, 19, 22]}, "undoped_seebeck_coefficient_microvolt_per_K": {"300 K": -60, "600 K": -33, "900 K": -12}, "undoped_seebeck_coefficient_with_scattering_by_density_of_states_microvolt_per_K": {"300 K": 108, "600 K": 63, "900 K": 59}, "undoped_conductivity_over_relaxation_time_1e18_per_ohm_m_s": {"300 K": 1.4, "600 K": 8.8, "900 K": 19}, "undoped_carriers_of_each_sign_per_cm3": {"300 K": 5.2e+19, "600 K": 3.8e+20, "900 K": 8.8e+20}, "fermi_level_above_the_conduction_band_bottom_eV": {"300 K": [-0.07, -0.07, -0.05, 0.01], "600 K": [-0.09, -0.09, -0.08, -0.03], "900 K": [-0.1, -0.1, -0.1, -0.05]}, "conductivity_mass_in_electron_masses": {"300 K": [2.1, 2.1, 2.1, 2.2], "600 K": [2.4, 2.4, 2.4, 2.4], "900 K": [2.6, 2.6, 2.6, 2.7]}, "seebeck_mass_in_electron_masses": {"300 K": [8.8, 8.8, 8.8, 8.4], "600 K": [7.0, 7.0, 6.9, 6.7], "900 K": [5.6, 5.6, 5.6, 5.5]}, "highest_power_factor_over_relaxation_time_1e10_W_per_m_K2_s": {"300 K": 44, "600 K": 43, "900 K": 19}, "doping_at_that_power_factor_per_cm3": {"300 K": 1e+21, "600 K": 1e+21, "900 K": 1e+21}, "seebeck_coefficient_at_that_power_factor_microvolt_per_K": {"300 K": -183, "600 K": -172, "900 K": -93}, "gap_of_these_bands_eV": 0.11}, "ground_state": {"method": "r²SCAN", "program": "dft", "energy_above_hull_meV_per_atom": 7, "magnetic_order": "none"}, "notes_on_the_results": {"notes": ["The undoped crystal's own electrons and holes change the coefficient by 10 μV/K or more up to 10²⁰ per cm³ at 300 K, up to 10²¹ at 600 K and up to 10²¹ at 900 K, and the second set's often at heavier doping and lower temperature too. Those values hang on the gap, and on giving electrons and holes the same relaxation time. HSE06 gives these bands a gap of 0.52 eV.", "The bands have a gap of 0.11 eV, against a gap of 0.18 eV without spin–orbit coupling. A narrow gap or an overlap can change much with the method, and these results with it.", "Within 0.3 eV of their bottom, the conduction bands have minima at a point near k = (0.33, 0.18, 0) (6 valleys, with one spin) and at a point near k = (0.44, 0, 0) (3 valleys, with one spin, 0.11 eV higher). Here k is in the reciprocal axes of the conventional cell. Valleys with a barrier of under 15 meV between them count as one. Where the coupling parts the spins, a valley that is named for a point may lie beside it.", "The undoped values hang on the gap, and the coefficient above all on the assumption that electrons and holes have the same relaxation time. At 300, 600 and 900 K the two sets disagree even in its sign, so the bands alone don't settle it.", "The highest power factor is sought among the dopings of 10¹⁷ to 10²¹ per cm³ that give the coefficient the carriers' own sign, and leave the Fermi level within 0.5 eV of the gap. At 300, 600 and 900 K it is still rising at one of those limits. At 900 K its coefficient is under 100 μV/K in size, so the carriers' own conduction of heat would leave a poor thermoelectric.", "The remaining notes are on the crystal's structure and ground state.", "Learned potentials relaxed some other structures of this formula and put them higher, and DFT didn't calculate them, so one may still be lower."]}, "run_times": {"this_property": ["r²SCAN+SOC single point with band energies, 3 runs (8 atoms, 250 k-points): from 17 s (bands at 35 k-points) to 44 s (bands at 146 k-points) on 16 vCPUs (AMD EPYC), summing to 88 s.", "BoltzTraP2, band interpolation and Boltzmann transport (8 atoms, 18 bands, 160 irreducible k-points): 9 s on 4 vCPUs (AMD EPYC).", "BoltzTraP2, band interpolation and search for valleys (8 atoms, 18 bands, 160 irreducible k-points): 4 s on 4 vCPUs (AMD EPYC).", "Together these used 24 vCPU-minutes."]}}